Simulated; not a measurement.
{"formula": "NdGaO3", "space_group": "Pnma", "property": "Bader charges", "method": {"name": "r²SCAN, with Bader's analysis of the density", "program": "our DFT code", "known_error": "In our tests on ten compounds of lanthanides with 4f in the core, our DFT code's charge on the lanthanide was 0.03 to 0.08 e higher than VASP's, and no other element's differed by more."}, "notes": ["A Bader charge is not an oxidation state: in a salt it's usually smaller, and in an alloy it also counts how the atoms share the space.", "Our own script averages the atoms' charges, and gives any maximum of the density on a bond between two like atoms of a non-metal or metalloid to those atoms.", "The remaining notes are on the crystal's structure and ground state.", "Nd is calculated as trivalent, with its 4f electrons held in the core, so their moment and levels are left out. Its PAW file is pslibrary's, regenerated with an added f projector that was set by agreement with VASP.", "The gap in r²SCAN is usually too narrow, but the 4f levels that are left out, above all Pr's and Tb's, can really lie inside a wide gap, and make the real one narrower still."], "caution": "The crystal's structure or ground state is in some doubt; see the notes after the results.", "values": {"mean_charges_e": {"Nd": 2.21, "Ga": 1.99, "O": -1.4}, "mean_basin_volumes_Å3": {"Nd": 15.6, "Ga": 6.7, "O": 11.8}}, "structure": {"cell": {"a": 5.516, "b": 7.721, "c": 5.433}, "sites": [["Nd", "4c", 0.0445, 0.25, 0.4893], ["Ga", "4a", 0, 0, 0], ["O", "4c", 0.4823, 0.25, 0.5802], ["O", "8d", 0.2117, 0.543, 0.7126]], "relaxed_in": "r²SCAN", "starting_structure": "a measured one from the Crystallography Open Database"}, "ground_state": {"method": "r²SCAN", "program": "our DFT code", "energy_above_hull_meV_per_atom": 0, "magnetic_order_without_4f_moments": "none"}, "notes_on_the_results": {"notes": ["The remaining notes are on the crystal's structure and ground state.", "Learned potentials relaxed some other structures of this formula and put them higher, and DFT didn't calculate them, so one may still be lower."]}, "run_times": {"this_property": ["Our DFT code, r²SCAN single point with Bader charges (20 atoms, 180 k-points): 33 s on 4 vCPUs (AMD EPYC)."]}}